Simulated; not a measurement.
{"film": "amorphous In–Ga oxide (In:Ga = 1:5)", "defect": "an oxygen vacancy", "method": "Plane-wave PAW DFT in VASP 6.6.1, with the potentials In_d, Ga_d_GW, Zn, O and H, at 450 eV, in a periodic amorphous cell of about 72 metal atoms, made self-consistent at the one k-point (¼, ¼, ¼). Each run begins with a rough one in PBEsol, which in a charged cell gives a BRMIX warning, as it starts from neutral atoms. Every run is a single point at a structure that r²SCAN relaxed in our DFT code, in a cell that a learned potential had quenched. A defect's structure is a minimum from a search about one site. It needn't be the lowest there, nor its charge the stable one. The cell has one defect for about 100 O, and a uniform background cancels any charge. Its O are matched to the perfect film's by the least movement, which also names any vacant site, and a distance from the defect is from the nearest of that site and its H. r²SCAN and LAK are meta-GGAs, and HSE06 is a screened hybrid. A shift is a core electron's binding energy, as XPS sees it, less its element's mean in the perfect cell. An initial-state shift has no hole, and is that of the depth of r²SCAN's 1s level, for the metals too. A shift with the hole comes from the cost in total energy of taking an electron from one atom's O 1s, In 3d, Ga 2p or Zn 2p shell and out of the cell, while the valence electrons relax, without spin, and the atoms and the other core electrons are held. That cost less the 1s level's depth is set against its mean over eight O, or two atoms of that metal, drawn at random from the perfect cell, and the difference is added to the initial-state shift. A defect's cell is aligned with the perfect one on the levels of the half of the atoms that lie furthest from the defect. The atoms described are any hydroxyl's O, the nearest metal to any H on metal and, where electrons are trapped, the nearby metal or pair of metals whose spheres gain most s electrons in r²SCAN. Beside an H, those must also match the metals that hold the electrons in our DFT code. If that leaves no O or no metal, the most changed one is added, which is that within 4 Å whose 1s level the defect moves most, up or down. In, Ga and Zn count as bonded to O within 2.65, 2.35 and 2.5 Å, and to H within 2.45, 2.2 and 2.25, and H to O within 1.3.", "film's_making": "The film is modelled by 8 cubic, periodic and stoichiometric cells of 180 atoms, with no surface and no hydrogen of their own. A learned potential cooled each from a melt, at 10 K/ps from 1,900 to 700 K, at no pressure. r²SCAN relaxed the cells to zero pressure, though a cube keeps a shear stress of about 1 GPa, and aged them: it put a vacancy (neutral, and +2) or a proton at each O, or a hydride beside each metal atom, relaxed, undid that and relaxed again, and kept any form that was over 0.04 eV lower with no O–O or metal–metal bond. A wider search can still find lower ones. A sputtered or ALD film isn't made so, and its structure may differ.", "known_errors": "An initial-state shift can have the wrong sign beside a defect: in our first 450 or so defects, r²SCAN's hole added 0.4 to 1.0 eV at a hydroxyl, and took 0.3 to 1.0 eV from a metal with trapped electrons, 0.2 ± 0.1 from a hydride's metal and 0.1 ± 0.2 from an O beside a vacancy. Beside a charged defect that was alone, with no free carriers, the shifts would be roughly 0.2 eV higher for each positive charge and lower for each negative one, which can be 100% of them, and that isn't added. The few drawn atoms leave the zero of the shifts with a hole unsure by about 0.04 eV, or 8% of a shift of 0.5 eV. In five defects' cells, a cutoff of 600 eV or four k-points moved r²SCAN's shifts by at most 0.01 eV, or 2% of their mean size. Between gases, such shifts were within about 5% of those of PySCF with all electrons, though each metal had only two or three gases. No larger cell was tried, and no second code has repeated a film.", "lab_check": "Against hydroxyls' measured O 1s shifts in eight crystalline hydroxides and oxyhydroxides, r²SCAN's were 14% (0.16 eV) off on average, mostly too small, which passes our bar of 25%. LAK's and HSE06's were 12% off. In amorphous InGaZnO₄, ZnGa₂O₄ and ZnAl₂O₄, seven separations of O 1s from a metal's line, less the same in that metal's own oxide, were 92% (0.23 eV) off in r²SCAN, which misses that bar, though the sources themselves scatter by 0.1 to 0.3 eV. The shifts of metal–metal bonds in GaSe and InSe had the right sign and were 33% too small, but are too few for a test. No shift at a vacancy or a hydride was checked.", "series": "XPS shifts: oxygen vacancies in amorphous In–Ga oxide (In:Ga = 1:5)", "cell": {"name": "cell 4, site 73", "atoms_with_no_defect": "In12 Ga60 O108", "side_Å": 13.06, "film's_density_g/cm³": 5.5}, "charge": "0", "metals_about_the_vacant_site_in_the_perfect_film": "Ga3", "atoms_within_4_Å_of_the_defect_or_described_below,_by_their_numbers_in_this_cell,_xyz_in_Å": "the vacant site: 0.00 0.00 0.00; Ga 30: 0.64 1.39 0.09; Ga 61: -0.09 -0.65 1.58; Ga 69: -0.06 -1.08 -1.60; O 148: -0.03 -1.98 0.07; O 146: -0.39 0.43 -2.60; O 75: 1.65 1.66 -1.47; O 91: -0.86 2.66 0.05; O 177: -0.43 0.86 2.94; O 107: 2.11 2.02 1.28; O 79: 1.65 -1.61 -2.20; O 97: 1.30 -1.44 2.57; O 176: -1.46 -1.80 2.36; O 117: -1.19 -2.45 -2.32; Ga 17: 1.22 -3.39 0.28; Ga 65: -2.54 2.52 -0.72; O 84: -3.61 1.19 -0.07; Ga 68: 0.99 1.54 -3.36; O 113: -2.94 -0.24 -2.47", "atoms": [{"line": "O 1s of atom 148", "is": "the most changed O within 4 Å", "neighbours_(and_how_many_O_each_metal_has)": "Ga at 1.89 Å (4 O), Ga at 1.90 Å (4 O), Ga at 2.02 Å (4 O)", "from_the_defect_Å": 1.98, "in_the_perfect_film": "Ga at 1.85 Å (4 O), Ga at 1.99 Å (5 O), In at 2.25 Å (6 O)", "moved_from_there_Å": 0.7, "initial-state_shift_in_r²SCAN_eV": 0.12, "of_which_the_change_from_the_perfect_film_eV": 0.78, "shift_with_the_hole_eV": {"r²SCAN": -0.16, "LAK": -0.19, "HSE06": -0.18}}, {"line": "Ga 2p of atom 30", "is": "a metal with a share of the trapped electrons", "neighbours": "O at 1.88, 1.97 and 1.99 Å; nearest metal Ga at 2.63 Å", "from_the_defect_Å": 1.53, "in_the_perfect_film": "O at 1.82, 1.85, 1.88 and 1.89 Å; nearest metal Ga at 3.14 Å", "moved_from_there_Å": 0.36, "s_electrons_gained_in_r²SCAN": 0.13, "initial-state_shift_in_r²SCAN_eV": 0.15, "of_which_the_change_from_the_perfect_film_eV": -0.17, "shift_with_the_hole_eV": {"r²SCAN": -0.37, "LAK": -0.35, "HSE06": -0.41}}, {"line": "Ga 2p of atom 61", "is": "a metal with a share of the trapped electrons", "neighbours": "O at 1.88, 1.96, 2.02 and 2.06 Å; nearest metal Ga at 2.63 Å", "from_the_defect_Å": 1.71, "in_the_perfect_film": "O at 1.86, 1.88, 1.89, 1.99 and 2.03 Å; nearest metal Ga at 3.20 Å", "moved_from_there_Å": 0.38, "s_electrons_gained_in_r²SCAN": 0.07, "initial-state_shift_in_r²SCAN_eV": 0.07, "of_which_the_change_from_the_perfect_film_eV": 0.26, "shift_with_the_hole_eV": {"r²SCAN": -0.43, "LAK": -0.42, "HSE06": -0.46}}], "other_atoms_within_4_Å": {"columns": "the atom (and its neighbours), its distance from the defect in Å, its initial-state shift in r²SCAN, and the change in that from the perfect film, in eV", "rows": ["Ga 69 (4 O) 1.93 0.24 0.22", "O 146 (InGa2) 2.66 -0.41 0.21", "O 75 (Ga3) 2.77 -0.49 -0.22", "O 91 (Ga3) 2.80 0.34 -0.33", "O 177 (Ga3) 3.09 -0.04 -0.01", "O 107 (Ga3) 3.19 0.42 -0.26", "O 79 (InGa2) 3.19 -0.10 -0.13", "O 97 (InGa2) 3.22 -0.09 -0.03", "O 176 (InGa2) 3.31 0.22 0.27", "O 117 (Ga3) 3.58 0.27 -0.01", "Ga 17 (4 O) 3.61 0.07 0.30", "Ga 65 (4 O) 3.65 0.15 -0.15", "O 84 (Ga3) 3.80 0.49 -0.09", "Ga 68 (5 O) 3.82 -0.54 -0.12", "O 113 (InGa2) 3.84 -0.50 -0.13"]}, "initial-state_shifts_in_r²SCAN_of_the_cell's_107_O": {"mean_change_from_the_perfect_film_of_the_12_within_4_Å_eV": 0.0, "greatest_eV": {"here": 0.85, "at_the_same_sites_in_the_perfect_film": 1.01}, "number_over_+0.8_eV": {"here": 2, "at_the_same_sites_in_the_perfect_film": 3}}, "mean_seconds_for_one_hole_on_16_vCPUs,_with_the_last_two_starting_from_r²SCAN's_orbitals": {"the start in PBEsol": 238, "r²SCAN": 387, "LAK": 422, "HSE06": 2593}, "run_times": ["r²SCAN ground state, with core levels and field gradients, in VASP, 2 runs (179 to 180 atoms): 628 to 686 s each on 16 vCPUs (AMD EPYC, Intel Xeon).", "single points with a core hole in r²SCAN, then LAK, then HSE06, in VASP, 3 runs (179 atoms): 2,858 to 5,071 s each on 16 vCPUs (AMD EPYC).", "LAK ground state, with core levels and field gradients, in VASP (179 atoms): 842 s on 16 vCPUs (AMD EPYC).", "HSE06 ground state, with core levels and field gradients, in VASP (179 atoms): 3,359 s on 16 vCPUs (AMD EPYC)."]}